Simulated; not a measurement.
{"formula": "KLuW2O8", "space_group": "C2/c", "property": "the elastic constants, and the bulk, shear and Young's moduli, in a hybrid", "method": {"name": "small strains in a hybrid, starting from the crystal as relaxed in r²SCANh", "program": "dft", "run_in": "r²SCANh", "as_run": ["The DFT code strained the relaxed crystal in r²SCANh. Its stresses are corrected for a coarse k-mesh by runs of r²SCAN."], "in_general": "The crystal is strained slightly along each independent direction, in the hybrid that relaxed it and its own magnetic order. Each cell's atoms are relaxed on a coarse k-mesh, and r²SCAN's change of stress on a fine one corrects for that, except in a magnetic or correlated insulator, or where a strain nearly closes r²SCAN's gap. The moduli are Hill's means at 0 K. The DFT code relaxes the crystal and each strained cell's atoms, and gives the stresses. Our own scripts combine them and fit the constants."}, "notes": ["The DFT code strained the relaxed crystal in r²SCANh. Its stresses are corrected for a coarse k-mesh by runs of r²SCAN."], "caution": "Some of these results are doubtful; see the notes after them.", "structure": {"cell": {"a": 10.608, "b": 10.232, "c": 7.475, "beta": 130.85}, "sites": [["K", "4e", 0, 0.2012, 0.25], ["Lu", "4e", 0, 0.7731, 0.25], ["W", "8f", 0.1977, 0.4993, 0.2354], ["O", "8f", 0.022, 0.3907, 0.9671], ["O", "8f", 0.1262, 0.0846, 0.6894], ["O", "8f", 0.1918, 0.424, 0.4444], ["O", "8f", 0.2206, 0.1571, 0.1216]], "relaxed_in": "r²SCANh", "starting_structure": "a measured one from the Crystallography Open Database"}, "values": {"bulk_modulus_in_GPa": 107, "shear_modulus_in_GPa": 38, "Young's_modulus_in_GPa": 102}, "notes_on_the_results": {"notes": ["Elastic constants in GPa (atoms relaxed under strains of about 1%, x along a and y in the plane of a and b): C₁₁ = 139, C₁₂ = 60.9, C₁₃ = 80.8, C₂₂ = 189, C₂₃ = 93.9, C₃₃ = 191, C₄₄ = 64.8, C₅₅ = 66.4, C₆₆ = 17.0, C₁₅ = −7.1, C₂₅ = 11.5, C₃₅ = 18.9, C₄₆ = −20.5.", "A polycrystal, by Hill's mean: bulk modulus 107 GPa, shear modulus 38.0 GPa, Young's modulus 102 GPa, Poisson's ratio 0.34. The crystal is so anisotropic that the mean is only a rough guide, since Reuss's and Voigt's bounds put the shear modulus between 27.5 and 48.5 GPa.", "Held at r²SCANh's lattice and not its own, and with its atoms relaxed, r²SCAN gives a bulk modulus of 109 GPa and a shear modulus of 40.3 GPa."]}, "run_times": {"this_calculation": ["r²SCAN relaxation in a fixed cell for the elastic constants, 9 runs (24 atoms, 60 k-points): from 16 s to 35 s (both of those: 6 steps) on 16 vCPUs, summing to 4.2 min.", "r²SCANh relaxation in a fixed cell for the elastic constants, 8 runs (24 atoms, 12 k-points): from 26 s (4 steps) to 77 s (5 steps) on 16 vCPUs, summing to 4.6 min.", "r²SCAN single point for the elastic constants, 12 runs (24 atoms): from 6 s (12 k-points) to 13 s (60 k-points) on 4 vCPUs (AMD EPYC), summing to 1.7 min.", "r²SCAN single point for the elastic constants, 4 runs (24 atoms, 60 k-points): 6 to 17 s each on 16 vCPUs, summing to 39 s.", "Together these used 2.6 vCPU-hours."]}}